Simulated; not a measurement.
{"formula": "RaSm2Mn2O7", "space_group": "I4/mmm", "property": "magnetic ground state among collinear orders", "method": {"name": "r²SCAN+U (U = 1.7 eV on Mn)", "program": "our DFT code", "known_error": "On oxides and halides with a U in our tests, it told rightly whether a magnet has a net moment or is an antiferromagnet in 158 of 184, missed measured ordered moments by 0.3 μB on average, and gave an order to 10 of 11 that really have none."}, "notes": ["The moments are spins alone, and a site's is that within a sphere whose radius is about 0.4 of its atom's shortest bond.", "The values with spin–orbit coupling rest on a further run, with no atom moved and the spins started along c. All the others leave it out. That run, and the one without it on the same k-points, are VASP's in r²SCAN+U, since our DFT code can't add it with our PAW files that hold 4f electrons in the core. VASP's hold them there too.", "The polarisation is averaged over about 0.1 eV.", "Nearly all the compounds of Ra from which the hull is built are copies of like elements' compounds, so a missing competing phase is likelier than usual.", "Sm is calculated as trivalent, with its 4f electrons held in the core, so their moment and levels are left out. Its PAW file is pslibrary's, regenerated with an added f projector that was set by agreement with VASP.", "VASP's runs for spin–orbit coupling didn't start from the ground state's filling of the orbitals, and with a U they may have ended in others.", "The ground state's values with spin–orbit coupling are our DFT code's without it, plus the changes that VASP finds in r²SCAN+U, since our DFT code can't add it with our PAW files that hold 4f electrons in the core."], "caution": "Some of these results are doubtful; see the notes after them.", "values": {"magnetic_order_without_4f_moments": "ferromagnetic", "kind_of_order_is_decided_in_this_method": false, "net_moment_without_4f_moments_μB_per_formula_unit": 8.0, "magnetisation_without_4f_moments_T": 0.59, "site_moments_without_4f_moments_μB": {"Mn": 3.49}, "spin_polarisation_at_fermi_level_percent_without_4f_moments": 100, "whole_band_gap_of_the_insulating_spin_eV": 3.39, "with_spin_orbit": {"sizes_of_spin_moments_without_4f_moments_μB": {"Mn": 3.49}, "net_spin_moment_without_4f_moments_μB_per_formula_unit": 8.0}, "without_it_on_the_same_k_points": {"sizes_of_spin_moments_without_4f_moments_μB": {"Mn": 3.5}, "net_spin_moment_without_4f_moments_μB_per_formula_unit": 8.0}, "list_of_orders": [{"order": "parallel spins", "energy_meV_per_magnetic_atom": 0}, {"order": "spins opposed in none of the Mn–Mn pairs at 3.93 Å, none at 4.18 Å and all at 6.61 Å", "energy_meV_per_magnetic_atom": 1.0}, {"order": "spins opposed in 1/4 of the Mn–Mn pairs at 3.93 Å, half at 4.18 Å and 3/4 at 6.61 Å", "energy_meV_per_magnetic_atom": 100}, {"order": "spins opposed in none of the Mn–Mn pairs at 3.93 Å, all at 4.18 Å and none at 6.61 Å", "energy_meV_per_magnetic_atom": 100}, {"order": "spins opposed in all of the Mn–Mn pairs at 3.93 Å, all at 4.18 Å and half at 6.61 Å", "energy_meV_per_magnetic_atom": 361}]}, "structure": {"cell": {"a": 3.928, "c": 20.384}, "sites": [["Ra", "2a", 0, 0, 0], ["Sm", "4e", 0, 0, 0.1828], ["Mn", "4e", 0, 0, 0.3973], ["O", "2b", 0, 0, 0.5], ["O", "4e", 0, 0, 0.2924], ["O", "8g", 0, 0.5, 0.1115]], "relaxed_in": "r²SCAN+U (U = 1.7 eV on Mn)", "starting_structure": "a guess, made by putting other elements into another crystal's structure, with its cell estimated from like compounds, by learned potentials and a fit to DFT's volumes"}, "ground_state": {"method": "r²SCAN+U", "program": "our DFT code", "energy_above_hull_meV_per_atom": 28}, "notes_on_the_results": {"notes": ["By their coarse meshes of k-points, the list's energies can be several meV off.", "The magnetic order is undecided, since the lowest states are too close to rank with confidence. One of them has opposed spins and no net moment, and the values are for another. The pairs that O bridges at over 140° are Mn–O–Mn at 3.93 Å (170°) and 4.19 Å (180°).", "This is the lowest state found from nine collinear starts. The list's distances and energies, per Mn, are from rougher runs with fewer k-points, on the structure relaxed from parallel spins. With the two compared states relaxed and with the full k-points, the best other state lies 0.6 meV per Mn higher. The list leaves out further states, from +113 up.", "The Mn ions lie on a symmetry axis and, by a rough count from the net moment, may have their d level partly filled, and no run started from a Jahn–Teller distortion that alternates from ion to ion. So r²SCAN+U could have missed a gap that needs such a distortion, or an order of the orbitals or charges.", "The electrons with a U may settle in several states, and this is the lowest that a search found in this cell.", "It is a half-metal, with its gap in the minority spin.", "The crystal comes out as a metal with its U, which suits insulators: a U favours moments, and an order of charges or orbitals that would open a gap can be missed."]}}